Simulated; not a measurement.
{"subject": "A step of wet etching: the Ge–H bond of GeH(SiH₃)₂–H, attacked in water by HF, with 3 further water molecules", "context": "The cluster is a free molecule that stands for one site of SiGe, with no lattice to hold it. The etchant is met in dilute HF. Clusters and etchants are crossed systematically, so this needn't be a workable etch, and one step's rate isn't a film's etch rate.", "cluster_smiles": "[SiH3][GeH:1]([SiH3])[H:2]", "etchant_smiles": "[FH:3]", "numbered_atoms": "1 is the centre, 2 leaves it, and 3 or an atom like it attacks. Protons on N, O, S and halogens are free to move, so the names are of the starting forms.", "total_charge": 0, "method": {"search": "A learned potential (OrbMol-v2), with a correction for the solvent that we fitted to DFT, searched at random for the complexes, intermediates and saddles, with protons passing directly or by way of the other molecules. It kept only paths on which the named etchant breaks the named bond, though a water may bind the centre too, and which leave the cluster's other bonds whole. So an attack by another of the molecules, on another bond or on a capping group may be faster. Most of that search ran on a quicker network that we taught to copy the potential, which then refined the lowest. All structures are closed shells, so no path by way of radicals, or of the solid's own electrons and holes, was searched.", "structures_and_vibrations": "B3LYP-D4 in PySCF, in a C-PCM continuum of water with SMD's radii (but at least 2 Å for metals), then converged the lowest candidates, followed each saddle downhill to both its ends by relaxations in short steps, and gave the vibrations, by differences of its forces. Its basis is def2-SVP on H to F, and def2-TZVP on heavier atoms without the main groups' f functions, with diffuse functions on N, chalcogens and halogens. Every structure, vibration and energy here is from DFT or beyond. ", "energies": "Final energies are single points by PySCF, in the def2-TZVPD basis with density fitting, in SMD's continuum of water at 25 °C, with SMD18's radii for Br and I and at least 2 Å for each metal. Elements past Kr have def2's scalar-relativistic core potentials, and there is no other relativity, no spin–orbit coupling and no counterpoise correction. The second continuum is C-PCM, with 1.2 times the van der Waals radii (1.32 Å for H, and at least 2.4 Å for metals) and no surface tensions. The values in a vacuum are on the same structures. There most ions with two or more negative charges don't bind their last electrons, which only the basis holds in. CCSD(T) is a composite estimate of its basis limit in a vacuum, with ωB97M-V's solvation energy added: Hartree–Fock in quadruple zeta, MP2's correlation extrapolated from triple and quadruple zeta (both by PySCF), and Psi4's DLPNO-CCSD(T) less its local MP2 in triple zeta, with its normal cut-offs, but for a tight one on pairs and looser ones on triples. The bases are jun-cc-pV(n+d)Z for H, B to F and Al to Cl, cc-pwCVnZ for the d block, and aug-cc-pwCVnZ less its highest diffuse shell for the heavier p block, with core potentials from Cu on. The d block's outer cores and the heavier p block's d shells are correlated, and other cores are frozen. On 14 small reactions of ours, the local approximation was 0.014 eV (0.6% of their mean size) from canonical CCSD(T) on average, and at most 0.04 eV (3%), and bound every complex a little too weakly.", "charges_and_bond_orders": "Charges, Wiberg's bond orders (both in intrinsic atomic orbitals) and frontier levels are ωB97M-V's in SMD. Atoms are numbered by their lines in that point's own structure, and angles are in degrees.", "free_energies": "A free energy adds to each method's energy the zero-point and thermal terms of a rigid rotor and harmonic oscillator, with Grimme's free-rotor entropy for soft modes, at 1 mol/L. Each state is the lowest arrangement that was found for it, with no symmetry number or entropy of conformers, so values are for one bond. Changes of conformer and of hydrogen bonds, the moves of protons away from an intermediate's centre or within the reactants' and products' complexes, and a metal's uptake of water are all taken to be fast.", "barriers_and_rates": "The barrier is the largest rise in free energy along the path, from the separate reactants, their complex, or any intermediate that is reached before that rise's top. B3LYP-D4, with estimated thermal terms, judges which minima off the path are so reached. But where such a minimum seemed deep enough to raise the barrier, and its way in lay within about 30 kJ/mol of that top, ωB97M-V at 25 °C settles it for all methods. Every method's barrier is along the path that is lowest by ωB97M-V, which needn't be its own lowest. Rates are Eyring's, with no tunnelling or recrossing. The continuum is that of pure water at 25 °C at every temperature, which is a rough stand-in for a hot or concentrated bath, and its own entropy is counted in the energy. Bringing molecules together costs a gas's entropy here, so a barrier from the separate reactants probably grows too fast with temperature, by roughly 15 kJ/mol in 100 K, and these rates give no reliable activation energy."}, "known_errors": "These calculations missed their check against measurements, in every method. On 31 measured rates of molecules in water, ωB97M-V's barriers are 13 kJ/mol (17%) off on average, which is over a hundredfold in rate. It orders 49 of 53 clearly different pairs of molecules' rates rightly, but its differences are about as far off as the measured ones are large. Against 19 etch rates of Si, Ge and their compounds, each taken as one site's barrier, it's 27 kJ/mol (30%) off, and orders only 16 of 21 clear pairs rightly, so it doesn't predict selectivities. Its 22 activation energies are 30 kJ/mol (51%) too low on average. No molecule tested an oxidation, fluoride's attack on Si, or any bond of Si or Ge but Si–O, and nothing tested HfO₂, ZrO₂, a low-k film or any III–V compound but AlN. For bonds of Ge, ωB97M-V rightly makes SiGe slower than Si in TMAH, but with a barrier 40 kJ/mol (46%) too high. That of Ge in H₂O₂ is 57 (83%) too high, which wrongly makes it slower than Si there, though it really etches far faster. In our own tests, three new searches in place of the one, with an earlier and less thorough way of following them up, moved 102 barriers by 4 kJ/mol (6%) on average, 13 of them by over 10, and by at most 26. Converging and vibrating the structures again in a triple-zeta basis on every atom moved 21 smaller cases' barriers by 1.2 kJ/mol (1.4%) on average, and by at most 4. The forces leave out the grid's response. Adding it, on a finer grid, moved 34 structures' free energies by 0.3 kJ/mol on average (0.4% of a typical barrier), and by at most 3.", "separate_reactants": {"about": "The zero of every level is the cluster alone at 1 mol/L, and the etchant together with its waters at 1 mol/L, each in the continuum.", "cluster": {"centre": "Ge2", "centre's_charge": 0.05, "centre's_neighbours": [{"atoms": "Ge2–H7", "group": "H, which leaves", "length_ang": 1.545, "bond_order": 0.97, "charge": -0.07}, {"atoms": "Ge2–Si1", "group": "SiH₃", "length_ang": 2.391, "bond_order": 1.0, "charge": 0.44, "angle_from_the_leaving_atom": 109}, {"atoms": "Ge2–Si3", "group": "SiH₃", "length_ang": 2.391, "bond_order": 1.0, "charge": 0.44, "angle_from_the_leaving_atom": 109}, {"atoms": "Ge2–H8", "group": "H", "length_ang": 1.545, "bond_order": 0.97, "charge": -0.07, "angle_from_the_leaving_atom": 107}], "highest_filled_eV": -9.633, "lowest_empty_eV": 1.108}, "etchant_with_its_waters": {"molecules": "HF + 3 H₂O", "highest_filled_eV": -11.694}}, "mechanism": "direct: no adduct of the new group was found to lie on the path", "lowest_path_found": [{"point": "the reactants' complex", "molecules": "GeSi₂H₈ + HF + 3 H₂O", "free_energy_at_25_C_kJ_per_mol": {"ωB97M-V": 30.4, "PBE0-D3(BJ)": 27.8, "r²SCAN-D4": 30.2, "LC-ωPBE-D3(BJ)": 29.0, "CCSD(T)": 32.3, "ωB97M-V in C-PCM": 39.7}, "energy_without_thermal_terms_by_ωB97M-V_kJ_per_mol": -18.3, "centre": "Ge2", "centre's_charge": 0.05, "centre's_neighbours": [{"atoms": "Ge2–H4", "group": "H, which leaves", "length_ang": 1.546, "bond_order": 0.96, "charge": -0.08}, {"atoms": "Ge2–Si1", "group": "SiH₃", "length_ang": 2.39, "bond_order": 1.0, "charge": 0.44, "angle_from_the_leaving_atom": 109}, {"atoms": "Ge2–Si3", "group": "SiH₃", "length_ang": 2.392, "bond_order": 1.0, "charge": 0.43, "angle_from_the_leaving_atom": 110}, {"atoms": "Ge2–H12", "group": "H", "length_ang": 1.545, "bond_order": 0.97, "charge": -0.07, "angle_from_the_leaving_atom": 107}]}, {"point": "saddle 1", "what": "Between the two ends of its descents, Ge2–F5 forms, Ge2–H4 breaks, H16 moves from F5 to O6, H18 moves from O6 to O8, H20 moves from O7 to H4 and H22 moves from O8 to O7.", "unstable_mode_per_cm": "1165i", "that_mode_mostly_changes": ["H4–H20", "O7–H20"], "free_energy_at_25_C_kJ_per_mol": {"ωB97M-V": 147.0, "PBE0-D3(BJ)": 143.6, "r²SCAN-D4": 130.9, "LC-ωPBE-D3(BJ)": 150.5, "CCSD(T)": 167.7, "ωB97M-V in C-PCM": 155.6}, "energy_without_thermal_terms_by_ωB97M-V_kJ_per_mol": 102.9, "centre": "Ge2", "centre's_charge": 0.31, "centre's_neighbours": [{"atoms": "Ge2–H4", "group": "H, which leaves", "length_ang": 1.802, "bond_order": 0.45, "charge": -0.22}, {"atoms": "Ge2–Si1", "group": "SiH₃", "length_ang": 2.39, "bond_order": 0.98, "charge": 0.45, "angle_from_the_leaving_atom": 94}, {"atoms": "Ge2–Si3", "group": "SiH₃", "length_ang": 2.389, "bond_order": 0.97, "charge": 0.46, "angle_from_the_leaving_atom": 95}, {"atoms": "Ge2–F5", "group": "F", "length_ang": 2.096, "bond_order": 0.27, "charge": -0.69, "hydrogen_bonds_accepted": 1, "angle_from_the_leaving_atom": 175}, {"atoms": "Ge2–H12", "group": "H", "length_ang": 1.535, "bond_order": 0.94, "charge": -0.08, "angle_from_the_leaving_atom": 89}], "other_changing_bonds": [{"atoms": "H4–H20", "length_ang": 1.045, "bond_order": 0.35}, {"atoms": "O7–H20", "length_ang": 1.207, "bond_order": 0.44}, {"atoms": "O7–H22", "length_ang": 1.025, "bond_order": 0.66}, {"atoms": "O8–H22", "length_ang": 1.567, "bond_order": 0.17}]}, {"point": "the products' complex", "molecules": "GeSi₂H₇F + H₂ + 3 H₂O", "free_energy_at_25_C_kJ_per_mol": {"ωB97M-V": 17.0, "PBE0-D3(BJ)": 35.2, "r²SCAN-D4": 26.0, "LC-ωPBE-D3(BJ)": 24.5, "CCSD(T)": 27.0, "ωB97M-V in C-PCM": 21.7}, "energy_without_thermal_terms_by_ωB97M-V_kJ_per_mol": -5.6, "centre": "Ge2", "centre's_charge": 0.51, "centre's_neighbours": [{"atoms": "Ge2–H4", "group": "H₂, which leaves", "length_ang": 3.6, "bond_order": 0, "charge": 0.0}, {"atoms": "Ge2–Si1", "group": "SiH₃", "length_ang": 2.393, "bond_order": 0.97, "charge": 0.44}, {"atoms": "Ge2–Si3", "group": "SiH₃", "length_ang": 2.393, "bond_order": 0.97, "charge": 0.43}, {"atoms": "Ge2–F5", "group": "F", "length_ang": 1.89, "bond_order": 0.48, "charge": -0.62, "hydrogen_bonds_accepted": 1}, {"atoms": "Ge2–H12", "group": "H", "length_ang": 1.538, "bond_order": 0.94, "charge": -0.08}], "imaginary_modes_counted_as_real_per_cm": ["11i"]}], "barrier": {"at_25_C_kJ_per_mol": {"ωB97M-V": 147.0, "PBE0-D3(BJ)": 143.6, "r²SCAN-D4": 130.9, "LC-ωPBE-D3(BJ)": 150.5, "CCSD(T)": 167.7, "ωB97M-V in C-PCM": 155.6}, "range_over_the_methods_kJ_per_mol": 36.8, "that_range_as_percent_of_ωB97M-V's_barrier": 25, "by_ωB97M-V_it_runs": "from the separate reactants to saddle 1", "its_parts_by_ωB97M-V_kJ_per_mol": {"energy_in_a_vacuum": 127.4, "the_continuum": -24.4, "zero_point_energy": -4.1, "thermal_enthalpy": 1.4, "minus_T_times_entropy": 46.9}, "the_same_rise_by_the_structures'_B3LYP-D4_kJ_per_mol": 145.6}, "rates": [{"celsius": 25, "barrier_by_ωB97M-V_kJ_per_mol": 147.0, "log10_of_the_rate_per_second_with_1_mol_per_L_of_etchant": {"ωB97M-V": -13.0, "PBE0-D3(BJ)": -12.4, "r²SCAN-D4": -10.1, "LC-ωPBE-D3(BJ)": -13.6, "CCSD(T)": -16.6, "ωB97M-V in C-PCM": -14.5}, "log10_of_the_dilute_rate_constant_from_the_separate_reactants_by_ωB97M-V_L_per_mol_s": -13.0}, {"celsius": 80, "barrier_by_ωB97M-V_kJ_per_mol": 156.3, "log10_of_the_rate_per_second_with_1_mol_per_L_of_etchant": {"ωB97M-V": -10.3, "PBE0-D3(BJ)": -9.8, "r²SCAN-D4": -7.9, "LC-ωPBE-D3(BJ)": -10.8, "CCSD(T)": -13.3, "ωB97M-V in C-PCM": -11.5}}], "net_reaction": {"about": "That bond's reaction with the neutral reagent, between separate molecules in the continuum with no explicit water, each at 1 mol/L but for water, which is pure. Against eight measured equilibria, ωB97M-V's net reactions are 28 kJ/mol (109%) too favourable for the four in which HF replaces a borate's OH, and 6 (47%) off on average for the rest. Against the NBS tables (Wagman et al., J. Phys. Chem. Ref. Data 11, Suppl. 2, 1982), ωB97M-V in SMD hydrates a lone HF 14 kJ/mol (43%) too weakly, and a water 4 kJ/mol (16%) too strongly, which by itself makes the side with HF too high.", "smiles": "F + [SiH3][GeH2][SiH3] >> [F][GeH]([SiH3])[SiH3] + [H][H]", "free_energy_at_25_C_kJ_per_mol": {"ωB97M-V": -20.9, "PBE0-D3(BJ)": -12.3, "r²SCAN-D4": -25.2, "LC-ωPBE-D3(BJ)": -15.5, "CCSD(T)": -12.2, "ωB97M-V in C-PCM": -22.3}, "energy_without_thermal_terms_by_ωB97M-V_kJ_per_mol": -15.8}, "starts_in_the_search": 9966, "series": ["Ge–H, with H or SiH₃ on the centre, in which what changes is the number of SiH₃ groups on the centre", "MH–H with two M′H₃ groups, in which what changes is the elements M and M′", "GeH(SiH₃)₂–H with each etchant"], "structures_ang": {"the separate cluster": ["Si -1.481 -1.152 -0.720", "Ge -0.502 0.791 0.270", "Si 1.864 0.550 0.514", "H -1.223 -2.344 0.131", "H -2.951 -0.991 -0.875", "H -0.888 -1.396 -2.061", "H -0.806 2.025 -0.609", "H -1.141 1.042 1.655", "H 2.465 1.764 1.126", "H 2.170 -0.618 1.382", "H 2.494 0.328 -0.813"], "the reactants' complex": ["Si 0.418 1.699 -2.798", "Ge 1.581 -0.117 -1.768", "Si 0.054 -1.793 -1.006", "H 2.415 0.422 -0.583", "F -2.692 -0.163 2.096", "O -0.418 -1.547 2.958", "O -1.328 1.612 1.187", "O 0.997 0.645 2.075", "H -0.306 1.225 -4.006", "H 1.351 2.785 -3.199", "H -0.577 2.258 -1.845", "H 2.577 -0.741 -2.771", "H -0.436 -2.584 -2.165", "H 0.707 -2.719 -0.044", "H -1.112 -1.163 -0.340", "H -2.147 0.597 1.680", "H -0.287 -2.367 2.456", "H -1.291 -1.211 2.670", "H -0.401 1.325 1.433", "H -1.351 1.634 0.217", "H 1.629 0.420 1.375", "H 0.617 -0.216 2.378"], "saddle 1": ["Si 0.385 -0.244 1.974", "Ge -0.970 0.254 0.069", "Si -3.263 0.849 0.376", "H -1.319 -1.476 -0.290", "F -0.395 2.245 0.382", "O 1.967 1.979 -0.801", "O 0.477 -2.443 -1.243", "O 2.402 -0.706 -1.273", "H -0.212 0.431 3.156", "H 1.769 0.259 1.793", "H 0.440 -1.705 2.246", "H -0.377 0.406 -1.338", "H -4.157 -0.336 0.326", "H -3.418 1.507 1.699", "H -3.679 1.808 -0.681", "H 1.110 2.157 -0.333", "H 2.655 2.317 -0.207", "H 2.203 0.251 -1.099", "H 0.758 -3.159 -0.646", "H -0.487 -1.924 -0.735", "H 2.876 -0.721 -2.119", "H 1.233 -1.750 -1.256"], "the products' complex": ["Si 0.303 2.121 0.943", "Ge 0.658 -0.244 0.901", "Si -0.458 -1.611 -0.715", "H -2.717 0.784 0.184", "F -0.264 -0.743 2.474", "O 2.013 0.307 -1.180", "O 0.711 1.824 -3.043", "O -0.835 -3.381 2.880", "H 1.609 2.824 1.033", "H -0.533 2.492 2.113", "H -0.387 2.542 -0.301", "H 2.052 -0.723 1.343", "H -0.920 -0.762 -1.841", "H 0.474 -2.644 -1.235", "H -1.629 -2.282 -0.096", "H -0.644 -2.429 2.742", "H 1.574 0.866 -1.869", "H -1.443 -3.609 2.161", "H 0.382 1.284 -3.779", "H -2.690 0.444 0.865", "H 2.836 0.768 -0.958", "H -0.091 2.174 -2.622"]}, "run_times": ["search by a learned potential (OrbMol-v2) plus a model of solvation, 4 runs (11 to 22 atoms): 16 to 1,355 s each on 16 vCPUs (AMD EPYC).", "convergence of saddles, with the descents to their ends, by B3LYP-D4 in C-PCM water, in PySCF (22 atoms): 510 s on 8 vCPUs (AMD EPYC).", "relaxation of the lowest candidates by B3LYP-D4 in C-PCM water, in PySCF, 2 runs (22 atoms): 268 to 298 s each on 8 vCPUs (AMD EPYC).", "vibrations by B3LYP-D4 in C-PCM water, in PySCF, 3 runs (22 atoms): 406 to 436 s each on 16 vCPUs (AMD EPYC, Intel Xeon).", "relaxation of the lowest candidates by B3LYP-D4 in C-PCM water, in PySCF, 5 runs (2 to 11 atoms): 12 to 117 s each on 4 vCPUs (AMD EPYC).", "vibrations by B3LYP-D4 in C-PCM water, in PySCF, 5 runs (2 to 11 atoms): 4 to 193 s each on 4 vCPUs (AMD EPYC).", "search by a learned potential (OrbMol-v2) plus a model of solvation, 2 runs (2 atoms): 11 to 13 s each on 4 vCPUs (AMD EPYC).", "def2-TZVPD single points in PySCF, in four functionals in SMD water, and in ωB97M-V also in C-PCM and a vacuum, 8 runs (2 to 22 atoms): 5 to 364 s each on 4 vCPUs (AMD EPYC)."]}